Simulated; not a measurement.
{"formula": "Cs2Ce(BO3)2", "space_group": "R-3m", "property": "electric field gradients and quadrupole couplings", "method": {"name": "r²SCAN", "program": "dft", "known_error": "In our tests on 74 crystals, 83 quadrupole couplings of various elements lay typically 10% from the measured ones, and within 25% four times in five, though small ones can be far off."}, "notes": ["The gradients are for atoms at rest. Vzz is the tensor's principal value of largest size. A coupling is the size of eQVzz/h, for the isotope's tabulated quadrupole moment Q (Stone, IAEA, INDC(NDS)-0833, 2021).", "Spin–orbit coupling is left out, which can move the gradients at and beside Ce. In our tests it moved some heavy elements' by next to nothing, and Bi's in Bi₂Se₃ by over half.", "The remaining notes are on the crystal's structure and ground state.", "The gap in r²SCAN is typically 20 to 30% too narrow, by our tests."], "structure": {"cell": {"a": 5.609, "c": 20.359}, "sites": [["Cs", "6c", 0, 0, 0.2119], ["Ce", "3a", 0, 0, 0], ["B", "6c", 0, 0, 0.3959], ["O", "18h", 0.1424, 0.8576, 0.6032]], "relaxed_in": "r²SCAN", "starting_structure": "a calculated one from the Alexandria database"}, "values": {"sites": {"Cs": {"Vzz_1e21_V_per_m2": 7.03, "asymmetry": 0.0, "isotope": "133Cs", "quadrupole_coupling_size_MHz": 0.583, "highest_NQR_line_MHz": 0.125}, "Ce": {"Vzz_1e21_V_per_m2": 9.03, "asymmetry": 0.0}, "B": {"Vzz_1e21_V_per_m2": 2.62, "asymmetry": 0.0, "Vzz_axis": "along c", "isotope": "11B", "quadrupole_coupling_size_MHz": 2.57, "highest_NQR_line_MHz": 1.29}, "O": {"Vzz_1e21_V_per_m2": -5.86, "asymmetry": 0.7, "isotope": "17O", "quadrupole_coupling_size_MHz": 3.63, "highest_NQR_line_MHz": 1.01}}}, "ground_state": {"method": "r²SCAN", "program": "dft", "energy_above_hull_meV_per_atom": 27, "magnetic_order": "none"}, "notes_on_the_results": {"notes": ["By Löwdin's projections, B's p orbital along the axis of Vzz holds 0.53 electrons, and the two across it 0.64 each on average. These counts move charge from anions to cations, so they compare only between sites with like neighbours, and to about 0.03 electron. In our tests an imbalance of under 0.2 electron followed the gradient poorly."]}, "run_times": {"this_property": ["r²SCAN single point with electric field gradients (11 atoms, 245 k-points): 9 s on 4 vCPUs (AMD EPYC).", "r²SCAN single point (11 atoms, 245 k-points): 21 s on 4 vCPUs (Intel Xeon).", "Together these used 2.0 vCPU-minutes."]}}